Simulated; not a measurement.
{"material": "amorphous Ta₀.₉Ti₀.₁O₂.₄₅ on GaN", "family": "amorphous insulators on GaN and silicon carbide", "design": {"channel": "GaN", "host": "Ta", "guest": "Ti", "share": 0.1, "nitrogen": 0}, "what": "one periodic stack of amorphous Ta₀.₉Ti₀.₁O₂.₄₅ and GaN(0001), with two interfaces", "formula": "Ga120Ta26Ti3H18N120O80", "method": "Quenched from the melt with the learned potential PET-MAD, and partly relaxed in r²SCAN with the channel's inner planes held. The barriers use this stack's line-up, HSE06 edges for the channel, and dielectric-dependent PBE0 edges for the vibrating glass. The channel is two mirrored halves, whose backs are capped with hydrogen and face each other across a gap.", "check_against_measurements": {"summary": "Barriers for holes were compared with 18 photoemission values from three groups, mostly of simple oxides on GaN. A change of insulator within one group's values was 0.63 eV off, against 1.03 eV for predicting no change, but among the metal oxides alone it was hardly better than predicting no change. Barriers for electrons failed the same check (1.6 eV off, no better than no change), and oxynitrides, the interface's own dipole and the other properties are unchecked.", "properties": {"barrier for holes": {"bar": "missed, with an error in a change of 0.63 eV, where 0.5 was allowed and predicting no change gives 1.03", "least_change_taken_as_resolved": "0.65 eV"}}, "failed": {"barrier for electrons": "an error in a change of 1.63 eV, against a bar of 0.50 and 1.60 for predicting no change"}}, "known_limit": "Against 12 measured cases on GaN and SiC, ten of this method's conduction edges were within about 0.8 eV, as often high as low. MgO's was about 3 eV too low, and that of an oxide of Al and Ti 1.5 eV too high. So a change in the barrier for electrons between insulators was no better than predicting none.", "caveats": ["By our own rule, a cell is partly crystallised if its cations' strongest Bragg peak is over half a perfect crystal's. Glassy ones have 0.15 to 0.4 of it, and some lie between.", "The hybrid's gaps of these glasses can miss those of real films by about 2 eV either way. Silica's is 9.9 eV against a measured 8.9 (Afanas'ev and Stesmans, 2000), and MgO's barriers on GaN are 2.3 eV for holes and 0.1 for electrons, against a measured 1.2 and 2.8 (Supardan and colleagues, 2019)."], "against_photoemission": "This very pair wasn't compared. In the check's Ta₂O₅ on GaN, the insulator's conduction edge over the channel's valence edge is 0.78 eV above one group's measured value, and the barrier for holes is 0.44 eV above one group's measured value. This design may miss by another amount.", "quench_ps": 13.8, "partly_crystallised": false, "strongest_bragg_peak_of_the_cations": 0.283, "barriers_ev": {"electrons": 1.274, "holes": 1.05}, "r2scan_gap_at_one_k_point_ev": 2.419, "largest_force_left_ev_angstrom": 0.047, "structure_from_learned_potential": {"lattice_angstrom": [[9.567, 5.524, 0.0], [-9.567, 5.524, 0.0], [0.0, 0.0, 46.201]], "sites_fractional": [["Ga", 0.0002, 0.5117, 0.6078], ["Ga", 0.1556, 0.8243, 0.6111], ["Ga", 0.0009, 0.006, 0.6081], ["Ga", 0.1613, 0.3341, 0.6082], ["Ga", 0.3345, 0.6686, 0.5992], ["Ga", 0.3308, 0.1676, 0.6077], ["Ga", 0.4984, 0.4971, 0.6066], ["Ga", 0.6678, 0.836, 0.6072], ["Ga", 0.496, 0.0021, 0.6063], ["Ga", 0.6634, 0.334, 0.6055], ["Ga", 0.8312, 0.6673, 0.6094], ["Ga", 0.8307, 0.1691, 0.6058], ["N", 0.1709, 0.6717, 0.5917], ["N", 0.3251, 0.9956, 0.5947], ["N", 0.1666, 0.1721, 0.5931], ["N", 0.3311, 0.4988, 0.5939], ["N", 0.5009, 0.8362, 0.5925], ["N", 0.4949, 0.3303, 0.5922], ["N", 0.665, 0.6678, 0.594], ["N", 0.8339, 0.0026, 0.593], ["N", 0.664, 0.1676, 0.5926], ["N", 0.831, 0.503, 0.593], ["N", 0.9958, 0.8342, 0.5949], ["N", 0.9974, 0.3412, 0.594], ["Ga", 0.1655, 0.6679, 0.55], ["Ga", 0.3312, 0.9988, 0.5521], ["Ga", 0.1667, 0.1671, 0.5513], ["Ga", 0.3329, 0.4976, 0.5505], ["Ga", 0.5021, 0.8355, 0.5501], ["Ga", 0.4989, 0.3321, 0.5507], ["Ga", 0.6675, 0.667, 0.5516], ["Ga", 0.8342, 0.0003, 0.5511], ["Ga", 0.6666, 0.1672, 0.5507], ["Ga", 0.8332, 0.501, 0.5512], ["Ga", 0.9994, 0.8333, 0.5523], ["Ga", 0.9998, 0.335, 0.5515], ["N", 0.0, 0.5, 0.5372], ["N", 0.1667, 0.8333, 0.5372], ["N", 0.0, 0.0, 0.5372], ["N", 0.1667, 0.3333, 0.5372], ["N", 0.3333, 0.6667, 0.5372], ["N", 0.3333, 0.1667, 0.5372], ["N", 0.5, 0.5, 0.5372], ["N", 0.6667, 0.8333, 0.5372], ["N", 0.5, 0.0, 0.5372], ["N", 0.6667, 0.3333, 0.5372], ["N", 0.8333, 0.6667, 0.5372], ["N", 0.8333, 0.1667, 0.5372], ["Ga", 0.0, 0.5, 0.4949], ["Ga", 0.1667, 0.8333, 0.4949], ["Ga", 0.0, 0.0, 0.4949], ["Ga", 0.1667, 0.3333, 0.4949], ["Ga", 0.3333, 0.6667, 0.4949], ["Ga", 0.3333, 0.1667, 0.4949], ["Ga", 0.5, 0.5, 0.4949], ["Ga", 0.6667, 0.8333, 0.4949], ["Ga", 0.5, 0.0, 0.4949], ["Ga", 0.6667, 0.3333, 0.4949], ["Ga", 0.8333, 0.6667, 0.4949], ["Ga", 0.8333, 0.1667, 0.4949], ["N", 0.1667, 0.6667, 0.481], ["N", 0.3333, 1.0, 0.481], ["N", 0.1667, 0.1667, 0.481], ["N", 0.3333, 0.5, 0.481], ["N", 0.5, 0.8333, 0.481], ["N", 0.5, 0.3333, 0.481], ["N", 0.6667, 0.6667, 0.481], ["N", 0.8333, 1.0, 0.481], ["N", 0.6667, 0.1667, 0.481], ["N", 0.8333, 0.5, 0.481], ["N", 0.0, 0.8333, 0.481], ["N", 1.0, 0.3333, 0.481], ["Ga", 0.1667, 0.6667, 0.4387], ["Ga", 0.3333, 1.0, 0.4387], ["Ga", 0.1667, 0.1667, 0.4387], ["Ga", 0.3333, 0.5, 0.4387], ["Ga", 0.5, 0.8333, 0.4387], ["Ga", 0.5, 0.3333, 0.4387], ["Ga", 0.6667, 0.6667, 0.4387], ["Ga", 0.8333, 1.0, 0.4387], ["Ga", 0.6667, 0.1667, 0.4387], ["Ga", 0.8333, 0.5, 0.4387], ["Ga", 0.0, 0.8333, 0.4387], ["Ga", 1.0, 0.3333, 0.4387], ["N", 0.0, 0.5, 0.4248], ["N", 0.1667, 0.8333, 0.4248], ["N", 0.0, 0.0, 0.4248], ["N", 0.1667, 0.3333, 0.4248], ["N", 0.3333, 0.6667, 0.4248], ["N", 0.3333, 0.1667, 0.4248], ["N", 0.5, 0.5, 0.4248], ["N", 0.6667, 0.8333, 0.4248], ["N", 0.5, 0.0, 0.4248], ["N", 0.6667, 0.3333, 0.4248], ["N", 0.8333, 0.6667, 0.4248], ["N", 0.8333, 0.1667, 0.4248], ["Ga", 0.0, 0.5, 0.3824], ["Ga", 0.1667, 0.8333, 0.3824], ["Ga", 0.0, 0.0, 0.3824], ["Ga", 0.1667, 0.3333, 0.3824], ["Ga", 0.3333, 0.6667, 0.3824], ["Ga", 0.3333, 0.1667, 0.3824], ["Ga", 0.5, 0.5, 0.3824], ["Ga", 0.6667, 0.8333, 0.3824], ["Ga", 0.5, 0.0, 0.3824], ["Ga", 0.6667, 0.3333, 0.3824], ["Ga", 0.8333, 0.6667, 0.3824], ["Ga", 0.8333, 0.1667, 0.3824], ["N", 0.1667, 0.6667, 0.3686], ["N", 0.3333, 1.0, 0.3686], ["N", 0.1667, 0.1667, 0.3686], ["N", 0.3333, 0.5, 0.3686], ["N", 0.5, 0.8333, 0.3686], ["N", 0.5, 0.3333, 0.3686], ["N", 0.6667, 0.6667, 0.3686], ["N", 0.8333, 1.0, 0.3686], ["N", 0.6667, 0.1667, 0.3686], ["N", 0.8333, 0.5, 0.3686], ["N", 0.0, 0.8333, 0.3686], ["N", 1.0, 0.3333, 0.3686], ["H", 0.3333, 1.0, 0.3465], ["H", 0.1667, 0.1667, 0.3465], ["H", 0.3333, 0.5, 0.3465], ["H", 0.5, 0.8333, 0.3465], ["H", 0.6667, 0.6667, 0.3465], ["H", 0.6667, 0.1667, 0.3465], ["H", 0.8333, 0.5, 0.3465], ["H", 0.0, 0.8333, 0.3465], ["H", 1.0, 0.3333, 0.3465], ["Ga", 0.9997, 0.4972, 0.001], ["Ga", 0.1639, 0.8296, 0.0011], ["Ga", 0.9989, 0.9959, 0.9992], ["Ga", 0.1662, 0.3314, 0.9998], ["Ga", 0.3305, 0.665, 0.9999], ["Ga", 0.3324, 0.1636, 0.0024], ["Ga", 0.5034, 0.4992, 0.9994], ["Ga", 0.6628, 0.8276, 0.0014], ["Ga", 0.5012, 0.9984, 0.9983], ["Ga", 0.6716, 0.3376, 0.999], ["Ga", 0.8327, 0.6686, 0.0031], ["Ga", 0.8382, 0.162, 0.0002], ["N", 0.1645, 0.6637, 0.0146], ["N", 0.3343, 0.9964, 0.0135], ["N", 0.1646, 0.1648, 0.0135], ["N", 0.3358, 0.499, 0.0129], ["N", 0.4965, 0.8316, 0.0136], ["N", 0.503, 0.3322, 0.0139], ["N", 0.6631, 0.6625, 0.0157], ["N", 0.831, 0.992, 0.0146], ["N", 0.6698, 0.1677, 0.0118], ["N", 0.8349, 0.5004, 0.0141], ["N", 0.0012, 0.8341, 0.0155], ["N", 0.001, 0.3318, 0.0146], ["Ga", 0.1664, 0.6662, 0.0564], ["Ga", 0.3338, 0.999, 0.056], ["Ga", 0.1655, 0.1663, 0.056], ["Ga", 0.3341, 0.5001, 0.0556], ["Ga", 0.4993, 0.8332, 0.0559], ["Ga", 0.5013, 0.3342, 0.0561], ["Ga", 0.6657, 0.666, 0.0569], ["Ga", 0.8334, 0.9986, 0.0563], ["Ga", 0.6672, 0.1669, 0.0552], ["Ga", 0.8336, 0.4997, 0.0564], ["Ga", 0.0005, 0.8343, 0.0568], ["Ga", 0.0003, 0.333, 0.0563], ["N", 0.0, 0.5, 0.0701], ["N", 0.1667, 0.8333, 0.0701], ["N", 0.0, 0.0, 0.0701], ["N", 0.1667, 0.3333, 0.0701], ["N", 0.3333, 0.6667, 0.0701], ["N", 0.3333, 0.1667, 0.0701], ["N", 0.5, 0.5, 0.0701], ["N", 0.6667, 0.8333, 0.0701], ["N", 0.5, 0.0, 0.0701], ["N", 0.6667, 0.3333, 0.0701], ["N", 0.8333, 0.6667, 0.0701], ["N", 0.8333, 0.1667, 0.0701], ["Ga", 0.0, 0.5, 0.1124], ["Ga", 0.1667, 0.8333, 0.1124], ["Ga", 0.0, 0.0, 0.1124], ["Ga", 0.1667, 0.3333, 0.1124], ["Ga", 0.3333, 0.6667, 0.1124], ["Ga", 0.3333, 0.1667, 0.1124], ["Ga", 0.5, 0.5, 0.1124], ["Ga", 0.6667, 0.8333, 0.1124], ["Ga", 0.5, 0.0, 0.1124], ["Ga", 0.6667, 0.3333, 0.1124], ["Ga", 0.8333, 0.6667, 0.1124], ["Ga", 0.8333, 0.1667, 0.1124], ["N", 0.1667, 0.6667, 0.1263], ["N", 0.3333, 1.0, 0.1263], ["N", 0.1667, 0.1667, 0.1263], ["N", 0.3333, 0.5, 0.1263], ["N", 0.5, 0.8333, 0.1263], ["N", 0.5, 0.3333, 0.1263], ["N", 0.6667, 0.6667, 0.1263], ["N", 0.8333, 1.0, 0.1263], ["N", 0.6667, 0.1667, 0.1263], ["N", 0.8333, 0.5, 0.1263], ["N", 0.0, 0.8333, 0.1263], ["N", 1.0, 0.3333, 0.1263], ["Ga", 0.1667, 0.6667, 0.1686], ["Ga", 0.3333, 1.0, 0.1686], ["Ga", 0.1667, 0.1667, 0.1686], ["Ga", 0.3333, 0.5, 0.1686], ["Ga", 0.5, 0.8333, 0.1686], ["Ga", 0.5, 0.3333, 0.1686], ["Ga", 0.6667, 0.6667, 0.1686], ["Ga", 0.8333, 1.0, 0.1686], ["Ga", 0.6667, 0.1667, 0.1686], ["Ga", 0.8333, 0.5, 0.1686], ["Ga", 0.0, 0.8333, 0.1686], ["Ga", 1.0, 0.3333, 0.1686], ["N", 0.0, 0.5, 0.1825], ["N", 0.1667, 0.8333, 0.1825], ["N", 0.0, 0.0, 0.1825], ["N", 0.1667, 0.3333, 0.1825], ["N", 0.3333, 0.6667, 0.1825], ["N", 0.3333, 0.1667, 0.1825], ["N", 0.5, 0.5, 0.1825], ["N", 0.6667, 0.8333, 0.1825], ["N", 0.5, 0.0, 0.1825], ["N", 0.6667, 0.3333, 0.1825], ["N", 0.8333, 0.6667, 0.1825], ["N", 0.8333, 0.1667, 0.1825], ["Ga", 0.0, 0.5, 0.2249], ["Ga", 0.1667, 0.8333, 0.2249], ["Ga", 0.0, 0.0, 0.2249], ["Ga", 0.1667, 0.3333, 0.2249], ["Ga", 0.3333, 0.6667, 0.2249], ["Ga", 0.3333, 0.1667, 0.2249], ["Ga", 0.5, 0.5, 0.2249], ["Ga", 0.6667, 0.8333, 0.2249], ["Ga", 0.5, 0.0, 0.2249], ["Ga", 0.6667, 0.3333, 0.2249], ["Ga", 0.8333, 0.6667, 0.2249], ["Ga", 0.8333, 0.1667, 0.2249], ["N", 0.1667, 0.6667, 0.2387], ["N", 0.3333, 1.0, 0.2387], ["N", 0.1667, 0.1667, 0.2387], ["N", 0.3333, 0.5, 0.2387], ["N", 0.5, 0.8333, 0.2387], ["N", 0.5, 0.3333, 0.2387], ["N", 0.6667, 0.6667, 0.2387], ["N", 0.8333, 1.0, 0.2387], ["N", 0.6667, 0.1667, 0.2387], ["N", 0.8333, 0.5, 0.2387], ["N", 0.0, 0.8333, 0.2387], ["N", 1.0, 0.3333, 0.2387], ["H", 0.3333, 1.0, 0.2608], ["H", 0.1667, 0.1667, 0.2608], ["H", 0.3333, 0.5, 0.2608], ["H", 0.5, 0.8333, 0.2608], ["H", 0.6667, 0.6667, 0.2608], ["H", 0.6667, 0.1667, 0.2608], ["H", 0.8333, 0.5, 0.2608], ["H", 0.0, 0.8333, 0.2608], ["H", 1.0, 0.3333, 0.2608], ["O", 0.2808, 0.6455, 0.961], ["O", 0.0382, 0.63, 0.6391], ["O", 0.5351, 0.4978, 0.959], ["O", 0.1433, 0.3129, 0.8154], ["O", 0.0232, 0.4628, 0.9075], ["O", 0.3534, 0.1809, 0.9629], ["O", 0.908, 0.6205, 0.9229], ["Ta", 0.0262, 0.2108, 0.7808], ["Ta", 0.8888, 0.0351, 0.9322], ["O", 0.9367, 0.3137, 0.786], ["Ta", 0.4476, 0.8631, 0.8516], ["O", 0.2481, 0.5973, 0.7971], ["Ta", 0.3212, 0.5478, 0.7665], ["O", 0.6626, 0.9247, 0.8515], ["O", 0.1916, 0.0518, 0.8422], ["O", 0.3909, 0.679, 0.853], ["O", 0.6532, 0.436, 0.7934], ["O", 0.5209, 0.5938, 0.7516], ["O", 0.7325, 0.8474, 0.7305], ["O", 0.8123, 0.6592, 0.6506], ["O", 0.2908, 0.9995, 0.7011], ["Ta", 0.6454, 0.9943, 0.6691], ["O", 0.8961, 0.043, 0.8067], ["Ti", 0.5057, 0.0291, 0.7822], ["O", 0.1118, 0.8938, 0.9019], ["O", 0.7898, 0.4097, 0.888], ["O", 0.826, 0.1577, 0.6461], ["O", 0.9263, 0.8797, 0.8554], ["Ta", 0.6506, 0.4925, 0.6669], ["O", 0.8839, 0.1408, 0.9638], ["Ta", 0.3204, 0.8624, 0.7186], ["O", 0.9463, 0.5692, 0.7804], ["O", 0.4779, 0.968, 0.745], ["O", 0.666, 0.1508, 0.6944], ["O", 0.1415, 0.8755, 0.6498], ["O", 0.7929, 0.6853, 0.7668], ["O", 0.9944, 0.671, 0.859], ["Ta", 0.1671, 0.4917, 0.9387], ["O", 0.5016, 0.4815, 0.6457], ["Ta", 0.9914, 0.7307, 0.7578], ["Ta", 0.1988, 0.0319, 0.8021], ["O", 0.3129, 0.1607, 0.6477], ["O", 0.4842, 0.9521, 0.8886], ["O", 0.6601, 0.1843, 0.791], ["O", 0.1249, 0.8102, 0.9623], ["O", 0.7846, 0.3535, 0.7452], ["O", 0.3601, 0.6757, 0.7344], ["O", 0.1808, 0.7246, 0.6921], ["O", 0.3749, 0.0772, 0.7899], ["O", 0.5079, 0.8515, 0.6964], ["O", 0.5183, 0.0094, 0.6454], ["Ta", 0.1041, 0.8715, 0.8624], ["O", 0.8228, 0.6953, 0.9643], ["O", 0.07, 0.8461, 0.7985], ["O", 0.6283, 0.3865, 0.7013], ["Ta", 0.4871, 0.3071, 0.9392], ["O", 0.84, 0.8354, 0.9203], ["Ta", 0.5553, 0.7226, 0.7176], ["Ta", 0.9295, 0.9736, 0.7195], ["O", 0.7038, 0.9744, 0.9171], ["O", 0.0966, 0.137, 0.6976], ["O", 0.5901, 0.6196, 0.9046], ["O", 0.9874, 0.4683, 0.9606], ["O", 0.4779, 0.9074, 0.8115], ["O", 0.657, 0.3565, 0.6442], ["O", 0.1729, 0.3543, 0.9599], ["Ta", 0.9883, 0.2055, 0.6718], ["O", 0.1267, 0.3366, 0.6472], ["O", 0.3685, 0.4332, 0.8546], ["O", 0.3904, 0.3407, 0.9103], ["O", 0.5219, 0.1899, 0.9163], ["O", 0.115, 0.4831, 0.8533], ["Ta", 0.9927, 0.8056, 0.9368], ["O", 0.1949, 0.8064, 0.7489], ["O", 0.5116, 0.9959, 0.9585], ["O", 0.0072, 0.1509, 0.9069], ["Ta", 0.2622, 0.4855, 0.8312], ["O", 0.9458, 0.3122, 0.6963], ["Ti", 0.4189, 0.4963, 0.8915], ["O", 0.9507, 0.6606, 0.721], ["Ta", 0.7969, 0.9002, 0.8334], ["O", 0.8718, 0.4973, 0.6801], ["O", 0.1786, 0.3759, 0.7569], ["O", 0.006, 0.978, 0.9592], ["Ta", 0.5887, 0.0534, 0.922], ["O", 0.2683, 0.8607, 0.8526], ["Ta", 0.8476, 0.4204, 0.9281], ["O", 0.009, 0.9116, 0.7468], ["O", 0.4205, 0.5132, 0.7987], ["O", 0.8475, 0.4052, 0.8304], ["Ta", 0.1725, 0.0362, 0.6719], ["O", 0.6574, 0.8607, 0.6458], ["O", 0.9916, 0.868, 0.6905], ["O", 0.6851, 0.3729, 0.9576], ["O", 0.028, 0.0528, 0.6468], ["Ta", 0.9496, 0.4866, 0.8634], ["Ta", 0.0071, 0.6944, 0.6772], ["Ta", 0.8067, 0.3789, 0.788], ["O", 0.2938, 0.5327, 0.9085], ["Ta", 0.6284, 0.585, 0.7863], ["O", 0.1628, 0.1451, 0.7796], ["Ta", 0.7753, 0.3366, 0.7055], ["Ti", 0.6745, 0.6875, 0.9404], ["O", 0.7643, 0.2249, 0.9262], ["O", 0.5871, 0.6186, 0.6926], ["O", 0.6302, 0.7895, 0.9622], ["O", 0.9431, 0.1145, 0.7458], ["O", 0.6883, 0.7227, 0.8166], ["O", 0.8287, 0.0228, 0.6891]]}, "structure_after_r2scan": {"lattice_angstrom": [[9.567, 5.524, 0.0], [-9.567, 5.524, 0.0], [0.0, 0.0, 46.201]], "sites_fractional": [["Ga", 0.0002, 0.5068, 0.609], ["Ga", 0.1639, 0.8356, 0.6089], ["Ga", 0.0012, 0.0039, 0.6077], ["Ga", 0.1618, 0.3317, 0.6085], ["Ga", 0.3337, 0.6686, 0.6005], ["Ga", 0.3332, 0.1685, 0.6076], ["Ga", 0.5015, 0.4976, 0.607], ["Ga", 0.6687, 0.8338, 0.6067], ["Ga", 0.4999, 0.0018, 0.6066], ["Ga", 0.6655, 0.3334, 0.6054], ["Ga", 0.8319, 0.6661, 0.6094], ["Ga", 0.8322, 0.1671, 0.6063], ["N", 0.1686, 0.6724, 0.5932], ["N", 0.3315, 0.9992, 0.5941], ["N", 0.1681, 0.1708, 0.5932], ["N", 0.3319, 0.4989, 0.5946], ["N", 0.501, 0.8344, 0.5925], ["N", 0.4968, 0.3305, 0.5922], ["N", 0.6669, 0.6667, 0.5936], ["N", 0.8349, 0.0014, 0.5928], ["N", 0.6665, 0.1667, 0.5927], ["N", 0.8344, 0.5028, 0.5933], ["N", 0.9973, 0.8334, 0.5944], ["N", 0.9987, 0.3388, 0.5942], ["Ga", 0.1651, 0.6677, 0.5507], ["Ga", 0.3327, 0.9999, 0.5517], ["Ga", 0.167, 0.1671, 0.5514], ["Ga", 0.333, 0.4977, 0.551], ["Ga", 0.5018, 0.835, 0.5503], ["Ga", 0.4991, 0.3322, 0.5508], ["Ga", 0.6677, 0.6667, 0.5515], ["Ga", 0.8343, 0.0004, 0.5511], ["Ga", 0.6671, 0.167, 0.5509], ["Ga", 0.8338, 0.501, 0.5515], ["Ga", 0.9989, 0.8331, 0.5519], ["Ga", 0.9997, 0.3345, 0.5518], ["N", 0.0, 0.5, 0.5372], ["N", 0.1667, 0.8333, 0.5372], ["N", 0.0, 0.0, 0.5372], ["N", 0.1667, 0.3333, 0.5372], ["N", 0.3333, 0.6667, 0.5372], ["N", 0.3333, 0.1667, 0.5372], ["N", 0.5, 0.5, 0.5372], ["N", 0.6667, 0.8333, 0.5372], ["N", 0.5, 0.0, 0.5372], ["N", 0.6667, 0.3333, 0.5372], ["N", 0.8333, 0.6667, 0.5372], ["N", 0.8333, 0.1667, 0.5372], ["Ga", 0.0, 0.5, 0.4949], ["Ga", 0.1667, 0.8333, 0.4949], ["Ga", 0.0, 0.0, 0.4949], ["Ga", 0.1667, 0.3333, 0.4949], ["Ga", 0.3333, 0.6667, 0.4949], ["Ga", 0.3333, 0.1667, 0.4949], ["Ga", 0.5, 0.5, 0.4949], ["Ga", 0.6667, 0.8333, 0.4949], ["Ga", 0.5, 0.0, 0.4949], ["Ga", 0.6667, 0.3333, 0.4949], ["Ga", 0.8333, 0.6667, 0.4949], ["Ga", 0.8333, 0.1667, 0.4949], ["N", 0.1667, 0.6667, 0.481], ["N", 0.3333, 1.0, 0.481], ["N", 0.1667, 0.1667, 0.481], ["N", 0.3333, 0.5, 0.481], ["N", 0.5, 0.8333, 0.481], ["N", 0.5, 0.3333, 0.481], ["N", 0.6667, 0.6667, 0.481], ["N", 0.8333, 1.0, 0.481], ["N", 0.6667, 0.1667, 0.481], ["N", 0.8333, 0.5, 0.481], ["N", 0.0, 0.8333, 0.481], ["N", 1.0, 0.3333, 0.481], ["Ga", 0.1667, 0.6667, 0.4387], ["Ga", 0.3333, 1.0, 0.4387], ["Ga", 0.1667, 0.1667, 0.4387], ["Ga", 0.3333, 0.5, 0.4387], ["Ga", 0.5, 0.8333, 0.4387], ["Ga", 0.5, 0.3333, 0.4387], ["Ga", 0.6667, 0.6667, 0.4387], ["Ga", 0.8333, 1.0, 0.4387], ["Ga", 0.6667, 0.1667, 0.4387], ["Ga", 0.8333, 0.5, 0.4387], ["Ga", 0.0, 0.8333, 0.4387], ["Ga", 1.0, 0.3333, 0.4387], ["N", 0.0, 0.5, 0.4248], ["N", 0.1667, 0.8333, 0.4248], ["N", 0.0, 0.0, 0.4248], ["N", 0.1667, 0.3333, 0.4248], ["N", 0.3333, 0.6667, 0.4248], ["N", 0.3333, 0.1667, 0.4248], ["N", 0.5, 0.5, 0.4248], ["N", 0.6667, 0.8333, 0.4248], ["N", 0.5, 0.0, 0.4248], ["N", 0.6667, 0.3333, 0.4248], ["N", 0.8333, 0.6667, 0.4248], ["N", 0.8333, 0.1667, 0.4248], ["Ga", 0.0, 0.5, 0.3824], ["Ga", 0.1667, 0.8333, 0.3824], ["Ga", 0.0, 0.0, 0.3824], ["Ga", 0.1667, 0.3333, 0.3824], ["Ga", 0.3333, 0.6667, 0.3824], ["Ga", 0.3333, 0.1667, 0.3824], ["Ga", 0.5, 0.5, 0.3824], ["Ga", 0.6667, 0.8333, 0.3824], ["Ga", 0.5, 0.0, 0.3824], ["Ga", 0.6667, 0.3333, 0.3824], ["Ga", 0.8333, 0.6667, 0.3824], ["Ga", 0.8333, 0.1667, 0.3824], ["N", 0.1667, 0.6667, 0.3686], ["N", 0.3333, 1.0, 0.3686], ["N", 0.1667, 0.1667, 0.3686], ["N", 0.3333, 0.5, 0.3686], ["N", 0.5, 0.8333, 0.3686], ["N", 0.5, 0.3333, 0.3686], ["N", 0.6667, 0.6667, 0.3686], ["N", 0.8333, 1.0, 0.3686], ["N", 0.6667, 0.1667, 0.3686], ["N", 0.8333, 0.5, 0.3686], ["N", 0.0, 0.8333, 0.3686], ["N", 1.0, 0.3333, 0.3686], ["H", 0.3333, 1.0, 0.3465], ["H", 0.1667, 0.1667, 0.3465], ["H", 0.3333, 0.5, 0.3465], ["H", 0.5, 0.8333, 0.3465], ["H", 0.6667, 0.6667, 0.3465], ["H", 0.6667, 0.1667, 0.3465], ["H", 0.8333, 0.5, 0.3465], ["H", 0.0, 0.8333, 0.3465], ["H", 1.0, 0.3333, 0.3465], ["Ga", 0.0001, 0.4977, 0.0006], ["Ga", 0.1645, 0.8304, 0.0008], ["Ga", 0.9999, 0.9968, 0.9992], ["Ga", 0.167, 0.3323, 0.9999], ["Ga", 0.3306, 0.6651, 0.9998], ["Ga", 0.3331, 0.1651, 0.0021], ["Ga", 0.5044, 0.5006, 0.9993], ["Ga", 0.6634, 0.829, 0.0014], ["Ga", 0.5015, 0.9989, 0.9981], ["Ga", 0.6719, 0.3384, 0.9989], ["Ga", 0.8334, 0.67, 0.0028], ["Ga", 0.8388, 0.163, 0.0004], ["N", 0.1648, 0.6644, 0.0144], ["N", 0.3349, 0.9977, 0.0132], ["N", 0.1653, 0.1655, 0.0136], ["N", 0.3367, 0.4999, 0.013], ["N", 0.4968, 0.8323, 0.0135], ["N", 0.5038, 0.3335, 0.0139], ["N", 0.6641, 0.664, 0.0155], ["N", 0.8322, 0.9931, 0.0146], ["N", 0.6701, 0.1685, 0.0118], ["N", 0.8355, 0.5015, 0.0138], ["N", 0.0019, 0.8348, 0.0154], ["N", 0.002, 0.333, 0.0146], ["Ga", 0.1663, 0.6663, 0.0563], ["Ga", 0.3338, 0.9992, 0.0559], ["Ga", 0.1656, 0.1664, 0.056], ["Ga", 0.3342, 0.5002, 0.0556], ["Ga", 0.4992, 0.8333, 0.0558], ["Ga", 0.5013, 0.3343, 0.0561], ["Ga", 0.6658, 0.6662, 0.0569], ["Ga", 0.8335, 0.9987, 0.0563], ["Ga", 0.6671, 0.167, 0.0552], ["Ga", 0.8337, 0.4999, 0.0562], ["Ga", 0.0005, 0.8343, 0.0567], ["Ga", 0.0005, 0.3334, 0.0563], ["N", 0.0, 0.5, 0.0701], ["N", 0.1667, 0.8333, 0.0701], ["N", 0.0, 0.0, 0.0701], ["N", 0.1667, 0.3333, 0.0701], ["N", 0.3333, 0.6667, 0.0701], ["N", 0.3333, 0.1667, 0.0701], ["N", 0.5, 0.5, 0.0701], ["N", 0.6667, 0.8333, 0.0701], ["N", 0.5, 0.0, 0.0701], ["N", 0.6667, 0.3333, 0.0701], ["N", 0.8333, 0.6667, 0.0701], ["N", 0.8333, 0.1667, 0.0701], ["Ga", 0.0, 0.5, 0.1124], ["Ga", 0.1667, 0.8333, 0.1124], ["Ga", 0.0, 0.0, 0.1124], ["Ga", 0.1667, 0.3333, 0.1124], ["Ga", 0.3333, 0.6667, 0.1124], ["Ga", 0.3333, 0.1667, 0.1124], ["Ga", 0.5, 0.5, 0.1124], ["Ga", 0.6667, 0.8333, 0.1124], ["Ga", 0.5, 0.0, 0.1124], ["Ga", 0.6667, 0.3333, 0.1124], ["Ga", 0.8333, 0.6667, 0.1124], ["Ga", 0.8333, 0.1667, 0.1124], ["N", 0.1667, 0.6667, 0.1263], ["N", 0.3333, 1.0, 0.1263], ["N", 0.1667, 0.1667, 0.1263], ["N", 0.3333, 0.5, 0.1263], ["N", 0.5, 0.8333, 0.1263], ["N", 0.5, 0.3333, 0.1263], ["N", 0.6667, 0.6667, 0.1263], ["N", 0.8333, 1.0, 0.1263], ["N", 0.6667, 0.1667, 0.1263], ["N", 0.8333, 0.5, 0.1263], ["N", 0.0, 0.8333, 0.1263], ["N", 1.0, 0.3333, 0.1263], ["Ga", 0.1667, 0.6667, 0.1686], ["Ga", 0.3333, 1.0, 0.1686], ["Ga", 0.1667, 0.1667, 0.1686], ["Ga", 0.3333, 0.5, 0.1686], ["Ga", 0.5, 0.8333, 0.1686], ["Ga", 0.5, 0.3333, 0.1686], ["Ga", 0.6667, 0.6667, 0.1686], ["Ga", 0.8333, 1.0, 0.1686], ["Ga", 0.6667, 0.1667, 0.1686], ["Ga", 0.8333, 0.5, 0.1686], ["Ga", 0.0, 0.8333, 0.1686], ["Ga", 1.0, 0.3333, 0.1686], ["N", 0.0, 0.5, 0.1825], ["N", 0.1667, 0.8333, 0.1825], ["N", 0.0, 0.0, 0.1825], ["N", 0.1667, 0.3333, 0.1825], ["N", 0.3333, 0.6667, 0.1825], ["N", 0.3333, 0.1667, 0.1825], ["N", 0.5, 0.5, 0.1825], ["N", 0.6667, 0.8333, 0.1825], ["N", 0.5, 0.0, 0.1825], ["N", 0.6667, 0.3333, 0.1825], ["N", 0.8333, 0.6667, 0.1825], ["N", 0.8333, 0.1667, 0.1825], ["Ga", 0.0, 0.5, 0.2249], ["Ga", 0.1667, 0.8333, 0.2249], ["Ga", 0.0, 0.0, 0.2249], ["Ga", 0.1667, 0.3333, 0.2249], ["Ga", 0.3333, 0.6667, 0.2249], ["Ga", 0.3333, 0.1667, 0.2249], ["Ga", 0.5, 0.5, 0.2249], ["Ga", 0.6667, 0.8333, 0.2249], ["Ga", 0.5, 0.0, 0.2249], ["Ga", 0.6667, 0.3333, 0.2249], ["Ga", 0.8333, 0.6667, 0.2249], ["Ga", 0.8333, 0.1667, 0.2249], ["N", 0.1667, 0.6667, 0.2387], ["N", 0.3333, 1.0, 0.2387], ["N", 0.1667, 0.1667, 0.2387], ["N", 0.3333, 0.5, 0.2387], ["N", 0.5, 0.8333, 0.2387], ["N", 0.5, 0.3333, 0.2387], ["N", 0.6667, 0.6667, 0.2387], ["N", 0.8333, 1.0, 0.2387], ["N", 0.6667, 0.1667, 0.2387], ["N", 0.8333, 0.5, 0.2387], ["N", 0.0, 0.8333, 0.2387], ["N", 1.0, 0.3333, 0.2387], ["H", 0.3333, 1.0, 0.2608], ["H", 0.1667, 0.1667, 0.2608], ["H", 0.3333, 0.5, 0.2608], ["H", 0.5, 0.8333, 0.2608], ["H", 0.6667, 0.6667, 0.2608], ["H", 0.6667, 0.1667, 0.2608], ["H", 0.8333, 0.5, 0.2608], ["H", 0.0, 0.8333, 0.2608], ["H", 1.0, 0.3333, 0.2608], ["O", 0.2807, 0.6421, 0.961], ["O", 0.0368, 0.5771, 0.6456], ["O", 0.5372, 0.5022, 0.9591], ["O", 0.1504, 0.2994, 0.8157], ["O", 0.0226, 0.4604, 0.9071], ["O", 0.3515, 0.1857, 0.9627], ["O", 0.9082, 0.6224, 0.9228], ["Ta", 0.0341, 0.1977, 0.7808], ["Ta", 0.8921, 0.0397, 0.9325], ["O", 0.9435, 0.3002, 0.7847], ["Ta", 0.4573, 0.8525, 0.852], ["O", 0.2582, 0.5846, 0.7976], ["Ta", 0.3302, 0.5318, 0.7669], ["O", 0.6692, 0.9102, 0.8516], ["O", 0.2017, 0.0394, 0.8417], ["O", 0.3989, 0.6676, 0.855], ["O", 0.6615, 0.4207, 0.7952], ["O", 0.5278, 0.5769, 0.7518], ["O", 0.7367, 0.835, 0.7311], ["O", 0.8218, 0.6454, 0.6496], ["O", 0.2914, 0.9854, 0.7006], ["Ta", 0.6476, 0.9795, 0.6693], ["O", 0.9027, 0.0325, 0.8063], ["Ti", 0.5143, 0.0136, 0.7822], ["O", 0.1171, 0.8871, 0.9016], ["O", 0.7923, 0.4126, 0.8879], ["O", 0.8269, 0.1452, 0.6463], ["O", 0.9352, 0.8698, 0.8546], ["Ta", 0.6569, 0.4782, 0.6678], ["O", 0.8832, 0.1436, 0.9639], ["Ta", 0.3276, 0.8533, 0.7185], ["O", 0.9524, 0.5511, 0.7806], ["O", 0.4883, 0.9543, 0.7448], ["O", 0.6629, 0.1297, 0.6955], ["O", 0.137, 0.8505, 0.6488], ["O", 0.7973, 0.6595, 0.7651], ["O", 0.0013, 0.6601, 0.8581], ["Ta", 0.1669, 0.4884, 0.9388], ["O", 0.5144, 0.4779, 0.6454], ["Ta", 0.0004, 0.715, 0.7585], ["Ta", 0.2111, 0.0181, 0.8017], ["O", 0.3091, 0.141, 0.6471], ["O", 0.4934, 0.9548, 0.8875], ["O", 0.6709, 0.1645, 0.7921], ["O", 0.1267, 0.8114, 0.9621], ["O", 0.7747, 0.3354, 0.7463], ["O", 0.3703, 0.6617, 0.7352], ["O", 0.1949, 0.7138, 0.692], ["O", 0.389, 0.07, 0.7893], ["O", 0.5142, 0.8338, 0.6959], ["O", 0.521, 0.9963, 0.6455], ["Ta", 0.1123, 0.8607, 0.8622], ["O", 0.8247, 0.6979, 0.9641], ["O", 0.0834, 0.8315, 0.798], ["O", 0.6089, 0.3528, 0.7007], ["Ta", 0.4869, 0.3108, 0.9391], ["O", 0.8449, 0.8403, 0.92], ["Ta", 0.561, 0.7065, 0.718], ["Ta", 0.9328, 0.9579, 0.7198], ["O", 0.707, 0.9783, 0.9174], ["O", 0.098, 0.1215, 0.6971], ["O", 0.5947, 0.6263, 0.9042], ["O", 0.9883, 0.4685, 0.9602], ["O", 0.4804, 0.8896, 0.8115], ["O", 0.6591, 0.3413, 0.6442], ["O", 0.1745, 0.3524, 0.96], ["Ta", 0.9873, 0.1951, 0.6728], ["O", 0.1254, 0.321, 0.6475], ["O", 0.3744, 0.4242, 0.8553], ["O", 0.3938, 0.348, 0.9103], ["O", 0.5205, 0.1907, 0.9166], ["O", 0.1207, 0.4712, 0.8537], ["Ta", 0.9956, 0.8077, 0.9364], ["O", 0.2064, 0.7989, 0.7493], ["O", 0.5105, 0.9952, 0.9583], ["O", 0.0108, 0.1595, 0.9078], ["Ta", 0.2662, 0.4727, 0.8315], ["O", 0.9405, 0.3035, 0.6956], ["Ti", 0.4228, 0.5036, 0.8911], ["O", 0.9753, 0.6488, 0.7215], ["Ta", 0.8049, 0.8892, 0.8328], ["O", 0.8482, 0.4889, 0.684], ["O", 0.1886, 0.3592, 0.7571], ["O", 0.0076, 0.9792, 0.9592], ["Ta", 0.5887, 0.0544, 0.9218], ["O", 0.2756, 0.8481, 0.8532], ["Ta", 0.8463, 0.4218, 0.9279], ["O", 0.0076, 0.8908, 0.747], ["O", 0.4295, 0.4989, 0.7993], ["O", 0.8535, 0.3864, 0.8313], ["Ta", 0.1683, 0.0173, 0.6715], ["O", 0.6618, 0.8482, 0.6455], ["O", 0.9946, 0.8515, 0.6905], ["O", 0.6856, 0.3755, 0.9575], ["O", 0.026, 0.0352, 0.6468], ["Ta", 0.9555, 0.4769, 0.8642], ["Ta", 0.0145, 0.674, 0.6775], ["Ta", 0.8113, 0.3624, 0.7895], ["O", 0.2935, 0.533, 0.9084], ["Ta", 0.6359, 0.5683, 0.7863], ["O", 0.1667, 0.1256, 0.7797], ["Ta", 0.7622, 0.3162, 0.7069], ["Ti", 0.6774, 0.692, 0.9403], ["O", 0.7628, 0.2264, 0.9258], ["O", 0.5999, 0.605, 0.6936], ["O", 0.6358, 0.7962, 0.9621], ["O", 0.9517, 0.1011, 0.7457], ["O", 0.7015, 0.715, 0.8145], ["O", 0.8316, 0.011, 0.6893]]}, "definitions": "The barrier for holes is the channel's valence edge less the insulator's, and that for electrons is the insulator's conduction edge less the channel's. By our own rule, the glass's valence edge passes over one filled level for every 20 anions, which in oxides usually puts it 0.2 to 0.7 eV under the highest, and with nitrogen can put it further. Its conduction edge passes over up to as many empty levels that are spread over fewer than ten atoms.", "run_times": ["r²SCAN and HSE06 on the channel's crystal (4 atoms): 11 s on 16 vCPUs (Intel Xeon).", "melt, quench and vibrations of the glass with PET-MAD, 6 runs (100 atoms): 1,506 to 2,053 s each on 4 vCPUs (AMD EPYC).", "r²SCAN relaxation of the glass in the DFT code, 6 runs (100 atoms): 267 to 587 s each on 16 vCPUs (AMD EPYC, Intel Xeon).", "levels of the glass in the DFT code, once with HSE06 and twice with dielectric-dependent PBE0, 6 runs (100 atoms): 223 to 721 s each on 16 vCPUs (AMD EPYC, Intel Xeon).", "melt and quench of the insulator on the channel with PET-MAD, 10 runs (277 atoms): 678 to 1,717 s each on 16 vCPUs (AMD EPYC, Intel Xeon).", "r²SCAN relaxation of the stack in the DFT code, 10 runs (367 atoms): 344 to 980 s each on 16 vCPUs (AMD EPYC, Intel Xeon)."]}